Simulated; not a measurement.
{"formula": "Ni(BF4)2", "space_group": "C2/c", "property": "magnetic ordering temperature, exchange couplings and magnons", "method": {"name": "r²SCAN+U+rVV10 (U = 2.4 eV on Ni) fit to collinear orders' energies, with a classical Monte Carlo", "program": "The DFT code and UppASD 6.0.2", "known_error": "On oxides and fluorides with a U it was mostly too low, and came within a quarter of the measured ordering temperature for 7 of 9 in our first test but only 1 of 11 in a second, where it gave 0.1 to 2 times the measured one, and it was far too high for a ferromagnetic iodide."}, "notes": ["These values belong to the calculated collinear order, which may well not be the real one, and another order would have others.", "The couplings are from the energies of collinear orders, with the relaxed crystal held. 16 runs were made, in cells of up to 44 atoms. The k-meshes have 18 to 45 points.", "The remaining notes are on the crystal's structure and ground state.", "In our tests on five chlorides and bromides, the gap in r²SCAN with a U was up to 1.5 eV too narrow. We have tested no fluoride, whose gap may be several eV too narrow.", "r²SCAN+U+rVV10 can choose the wrong magnetic order, or give one to a crystal that really has none."], "caution": "The crystal's structure or ground state is in some doubt; see the notes after the results.", "values": {"curie_temperature_K": null}, "structure": {"cell": {"a": 11.914, "b": 6.277, "c": 8.919, "beta": 130.27}, "sites": [["Ni", "4e", 0, 0.0021, 0.25], ["B", "8f", 0.0944, 0.2526, 0.543], ["F", "8f", 0.051, 0.2352, 0.1449], ["F", "8f", 0.0852, 0.2235, 0.6928], ["F", "8f", 0.1658, 0.0712, 0.5392], ["F", "8f", 0.1591, 0.4375, 0.5639]], "relaxed_in": "r²SCAN+U+rVV10 (U = 2.4 eV on Ni)", "starting_structure": "a calculated one from the Alexandria database"}, "ground_state": {"method": "r²SCAN+U+rVV10", "program": "dft", "energy_above_hull_meV_per_atom": 18, "magnetic_order": "ferromagnetic", "kind_of_order_is_decided_in_this_method": false}, "notes_on_the_results": {"notes": ["They are fitted to E = −Σ J e·e over pairs of unit vectors, so a positive J favours parallel spins. There are 7 couplings, out to 7.7 Å, which take in those of longer bonds. The fit misses the energies by 0.00 meV per spin, where those energies span 0.03 meV per spin. The spins are Ni 2.0 μB, by the orders' net moments.", "No coupling reaches 0.01 meV, so its spins are as good as free, and there are no values.", "The remaining notes are on the crystal's structure and ground state.", "The magnetic order is undecided, since the lowest states are too close to rank with confidence.", "The gap depends on the order: in r²SCAN+U+rVV10 and on the same k-points, another state, with opposed spins and no net moment, has a gap that is 0.08 eV wider."]}, "run_times": {"this_property": ["r²SCAN+U+rVV10 single point, 16 runs (spin-polarised): from 11 s to 28 s (both of those: 44 atoms, 24 k-points) on 16 vCPUs (AMD EPYC), summing to 4.1 min."]}}